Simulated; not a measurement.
{"kind": "a ferroelectric domain wall's energy and its barrier to moving", "material": "Hf₀.₅Zr₀.₅O₂ (ordered, in planes that alternate along c)", "phase": "the polar orthorhombic phase (Pca2₁), with its long axis a, its polar and spacer layers of oxygen stacked along b, and its polar axis c. Its non-polar parent is taken as the cubic fluorite", "condition": "on its own relaxed lattice", "wall": "180° wall on (110), with the tetragonal pattern kept and the polar layers in register", "domains": "B is A under the operation (−a,b,−c) about a cation's site of the cubic fluorite. The tetragonal pattern is the oxygen columns' alternating shift along a.", "route": "As the wall moves, each oxygen stays within its own tetrahedron of cations.", "method": "Plane-wave PAW DFT at 0 K, with no applied field and no zero-point energy, in our DFT code, whose builds are named with the runs below. The main method is r²SCAN+rVV10, on whose forces the structures were relaxed. The periodic cell has 180 sites and two walls, and is 55 Å long. Its first two vectors are the single domain's, and its third was free. The two domains were joined at a plane and relaxed, from 1 start. The learned potential PET-MAD then relaxed 15 shaken or shifted copies of one wall, and found no other low form that passed our tests. The step is a climbing elastic band of 7 images, on which one wall moves by 3.64 Å to its next like place, everywhere at once. PET-MAD relaxed 4 starting paths, and DFT 1 of them, with steps that the potential proposed. For those starts and steps, a rough term for long-range electric fields was added to the potential. All that was done again in r²SCAN and PBEsol, each from its own relaxed crystal. The values in LDA and HSE06 are single points on the main method's structures, stretched to each one's own lattice, which tend to agree better than separate relaxations would. Our DFT code's energies are on a 4×3×1 k-mesh through Γ, where the relaxations had it shifted, at a cutoff of 540 eV (510 in HSE06). Its search for lower electronic states was on for each of those points, which were closed shells, without spin. A real wall moves far more easily, by small nuclei and with the help of heat.", "numerical_checks": "In a few early wurtzites and PbTiO₃, VASP's wall energies and barriers on the same structures lay within 3% of these. In 19 walls a search three times as wide changed no energy by over 0.1%, and lowered no barrier by over 3.4 mJ/m² (7%). In short cells of 17 wurtzites and PbTiO₃ the RPA's wall energies lay 3 to 14% over r²SCAN's, and its barriers within 9%. In AgI, CuI and CuBr its energies were 25 to 290% higher, and its barriers up to 41%. In nine fluorites its energies lay within 3%, but for the Pbca wall's, which were about 10 mJ/m² (35 to 71%) lower, and its barriers were up to 54% higher. In longer cells GaN's values moved by under 1%, and the energy and barrier of PbTiO₃'s 90° wall by 1.5 and 11%.", "series": ["Domain walls in Hf₀.₅Zr₀.₅O₂ (ordered, in planes that alternate along c), on its own relaxed lattice, changing the wall", "The 180° wall on (110), with the tetragonal pattern kept and the polar layers in register, moving so that each oxygen stays within its own tetrahedron of cations, in crystals of the fluorite family on their own lattices, changing the crystal"], "lab_check": "No measured wall energy, barrier or binding energy was found for HfO₂ or ZrO₂, so these values are unchecked. Of the first twelve 180° walls calculated in Hf₀.₅Zr₀.₅O₂, the main method's lowest is the one that is locally Pbca, which is the one that has been imaged (PMC8814215). That is a weak test, since earlier calculations agree. A preprint's line scans find more La at two of HfO₂'s walls than in the domains (arXiv:2603.15041), and our mark, set beforehand, was that La paired with a vacancy binds by over 0.05 eV at more than half of the walls. It does so at four of the six that were calculated, one of them by only 0.07 eV, and the other two give no binding, since the vacancy hops. That too is weak, as it tests only a sign, and our rule for telling a hop was settled after those runs.", "doubts": ["Some of these results are doubtful; see the notes after them."], "wall_energy_mJ_per_m2": {"r²SCAN+rVV10": 342.6, "r²SCAN": 321.2, "PBEsol": 318.8, "LDA": 338.9, "HSE06": 305.9}, "barrier_to_one_step_mJ_per_m2": {"r²SCAN+rVV10": 69.9, "r²SCAN": 64.0, "PBEsol": 69.8, "LDA": 79.4, "HSE06": 60.7}, "agreement": "The methods agree on the sign of the wall's energy, and span 11% of the largest value. The methods agree on the sign of the barrier, and span 24% of the largest value.", "frame": "The wall lies in the xy plane, with the domain A above it and B below, and a step moves it upwards, so that B grows. From the non-polar parent, A's cations are shifted against its anions towards +x, and B's towards −x, and at a 90° wall both towards +z as well. A row is a line of atoms along x.", "in_r²SCAN+rVV10": {"single_domain": {"lattice_Å": {"a": 5.251, "b": 5.039, "c": 5.063}, "change_of_polarisation_as_the_wall_passes_by_Berry_phases_µC_per_cm2": 107.8}, "expansion_across_the_wall_pm": 1, "offset_of_A's_cation_lattice_from_B's_along_x_and_y_pm": [18, -8], "rows_across_the_wall": {"columns": "element, height above the wall (Å), shift along x (Å) from the middle of its four cations in the cubic parent", "rows": ["O -7.3 0.556", "O -7.3 0.011", "O -5.5 0.010", "O -5.5 0.537", "O -3.6 0.452", "O -3.6 -0.008", "O -1.8 0.023", "O -1.8 0.458", "O 0.0 -0.001", "O 0.0 0.000", "O 1.8 -0.022", "O 1.8 -0.459", "O 3.6 -0.451", "O 3.6 0.007", "O 5.5 -0.010", "O 5.5 -0.537", "O 7.3 -0.556", "O 7.3 -0.011"]}, "bonds_and_charges": {"about": "An ion's neighbours are the counter-ions within 1.27 times the mean of its three shortest bonds.", "in_a_domain": {"Zr": {"ions_by_number_of_neighbours": {"7": 2}, "shortest_mean_longest_bond_Å": [2.032, 2.159, 2.248], "least_and_most_Bader_charge": [2.69, 2.69]}, "O": {"least_and_most_Bader_charge": [-1.36, -1.34]}, "Hf": {"ions_by_number_of_neighbours": {"7": 2}, "shortest_mean_longest_bond_Å": [2.031, 2.144, 2.233], "least_and_most_Bader_charge": [2.73, 2.73]}}, "within_2.9_Å_of_the_wall": {"Zr": {"ions_by_number_of_neighbours": {"7": 4}, "shortest_mean_longest_bond_Å": [2.012, 2.164, 2.346], "least_and_most_Bader_charge": [2.69, 2.7]}, "O": {"least_and_most_Bader_charge": [-1.39, -1.32]}, "Hf": {"ions_by_number_of_neighbours": {"8": 2}, "shortest_mean_longest_bond_Å": [2.058, 2.21, 2.439], "least_and_most_Bader_charge": [2.74, 2.74]}}, "the_same_at_the_top_of_the_step": {"Hf": {"ions_by_number_of_neighbours": {"7": 2, "8": 2}, "shortest_mean_longest_bond_Å": [2.018, 2.195, 2.573], "least_and_most_Bader_charge": [2.74, 2.74]}, "O": {"least_and_most_Bader_charge": [-1.38, -1.34]}, "Zr": {"ions_by_number_of_neighbours": {"7": 2}, "shortest_mean_longest_bond_Å": [2.035, 2.191, 2.457], "least_and_most_Bader_charge": [2.69, 2.69]}}}, "step": {"wall's_area_in_the_cell_Å2": 36.8, "images'_energies_meV": [0, 31, 106, 161, 150, 111, 71, 19, 0], "share_of_the_step's_dipole_by_formal_charges": [0.0, 0.12, 0.28, 0.49, 0.59, 0.69, 0.77, 0.89, 1.0], "furthest_move": "O, by 0.99 Å"}}, "in_r²SCAN": {"lattice_Å": {"a": 5.266, "b": 5.051, "c": 5.078}, "change_of_polarisation_as_the_wall_passes_by_Berry_phases_µC_per_cm2": 103.7}, "in_PBEsol": {"lattice_Å": {"a": 5.242, "b": 5.034, "c": 5.056}, "change_of_polarisation_as_the_wall_passes_by_Berry_phases_µC_per_cm2": 108.8}, "band_edges": {"about": "On the k-mesh, with the potentials lined up in the middles of the domains.", "r²SCAN+rVV10": {"gap_of_a_single_domain_eV": 4.518, "gap_of_the_cell_with_walls_eV": 4.349, "shifts_of_its_valence_and_conduction_edges_eV": [0.15, -0.02]}, "HSE06": {"gap_of_a_single_domain_eV": 5.631, "gap_of_the_cell_with_walls_eV": 5.458, "shifts_of_its_valence_and_conduction_edges_eV": [0.16, -0.02]}}, "structure_in_r²SCAN+rVV10": {"about": "The atoms within 5.5 Å of the plane where the domains were joined, in Å.", "cell": [[5.063, 0.0, 0.0], [0.0, 7.278, 0.0], [0.123, -1.563, 54.563]], "atoms": ["Zr 2.455 1.706 -5.289", "Zr 2.442 5.439 -5.408", "O 1.706 3.657 -4.771", "Hf -0.062 3.348 -3.636", "Hf -0.076 7.114 -3.815", "O 1.672 5.998 -3.496", "O 4.193 5.140 -4.185", "O 1.176 1.495 -3.608", "O 3.719 1.687 -3.409", "Zr 2.556 5.482 -1.734", "Zr 2.441 1.927 -1.753", "O 1.220 3.570 -1.984", "O 3.787 3.740 -1.770", "O 1.680 7.405 -1.277", "O 4.258 6.733 -1.992", "Hf 0.060 -0.049 -0.019", "Hf -0.074 3.678 0.021", "O 1.212 2.084 0.236", "O 3.836 1.544 -0.236", "O 1.252 5.280 -0.143", "O 3.797 5.626 0.144", "Zr 2.608 1.701 1.755", "Zr 2.493 5.424 1.736", "O 1.262 -0.112 1.770", "O 3.829 0.059 1.984", "O 0.790 4.172 1.991", "O 3.367 3.501 1.276", "Hf 0.062 3.791 3.817", "Hf 0.048 0.280 3.638", "O 0.858 5.766 4.183", "O 3.378 4.908 3.496", "O 1.329 1.941 3.409", "O 3.872 2.134 3.608", "Zr 2.608 5.467 5.409", "Zr 2.594 1.922 5.290", "O 3.342 -0.029 4.770"]}, "notes_on_the_results": {"doubts": ["In r²SCAN+rVV10: The cell's two walls aren't alike, so the energy rests on their mean, while the step is one's."]}, "run_times": ["r²SCAN+rVV10 relaxation of the unit cell in our DFT code, with starts or steps proposed by the learned potential PET-MAD, and its Berry phases (12 atoms): 55 s on 8 vCPUs (AMD EPYC).", "r²SCAN+rVV10 relaxations and elastic bands of a clean wall in our DFT code, with starts or steps proposed by the learned potential PET-MAD (180 atoms): 4,373 s on 16 vCPUs (AMD EPYC).", "r²SCAN+rVV10 single points in our DFT code, with a search for lower electronic states (180 atoms): 1,233 s on 16 vCPUs (AMD EPYC).", "LDA relaxation of the unit cell in our DFT code, with starts or steps proposed by the learned potential PET-MAD, and its Berry phases (12 atoms): 55 s on 8 vCPUs (AMD EPYC).", "LDA single points in our DFT code, with a search for lower electronic states (180 atoms): 308 s on 16 vCPUs (AMD EPYC).", "HSE06 relaxation of the unit cell in our DFT code, with starts or steps proposed by the learned potential PET-MAD (12 atoms): 60 s on 8 vCPUs (AMD EPYC).", "HSE06 single points in our DFT code, with a search for lower electronic states (180 atoms): 179 s on one H200.", "r²SCAN relaxation of the unit cell in our DFT code, with starts or steps proposed by the learned potential PET-MAD, and its Berry phases (12 atoms): 61 s on 8 vCPUs (AMD EPYC).", "r²SCAN relaxations and elastic bands of a clean wall in our DFT code, with starts or steps proposed by the learned potential PET-MAD (180 atoms): 4,672 s on 16 vCPUs (AMD EPYC).", "r²SCAN single points in our DFT code, with a search for lower electronic states (180 atoms): 1,382 s on 16 vCPUs (AMD EPYC).", "PBEsol relaxation of the unit cell in our DFT code, with starts or steps proposed by the learned potential PET-MAD, and its Berry phases (12 atoms): 62 s on 8 vCPUs (AMD EPYC).", "PBEsol relaxations and elastic bands of a clean wall in our DFT code, with starts or steps proposed by the learned potential PET-MAD (180 atoms): 3,712 s on 16 vCPUs (AMD EPYC).", "PBEsol single points in our DFT code, with a search for lower electronic states (180 atoms): 441 s on 16 vCPUs (AMD EPYC)."]}